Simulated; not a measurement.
{"formula": "Pd6In2H", "space_group": "Fm-3m", "property": "relaxed structure and formation energy", "method": {"name": "r²SCAN", "program": "dft", "known_error": "On alloys and other crystals with few anions or none in our tests, it missed measured formation enthalpies by 0.05 eV per atom and volumes by 1.5% on average. Its competing phases and elements may have used any of our builds. Put on one zero, their energies agreed within 0.13 meV per atom in nine of ten, but about one magnetic run in fifty ended in another state."}, "notes": ["A learned potential took the relaxation's first steps, and DFT finished it. No distortion of lower symmetry was looked for, except any that an order of spins or orbitals brings, so the crystal may be unstable against one.", "The hull is built from a list of measured and predicted phases of these elements, in the same method. Most of those were relaxed by a learned potential and then loosely by DFT, which in a few left the potential's cell as it was.", "In our tests the cohesive energies of 22 transition metals missed by 0.4 eV per atom on average, and a compound carries its elements' errors in proportion.", "The states at the Fermi level are averaged over about 0.1 eV.", "The formation energy is relative to fcc Pd (ferromagnetic in r²SCAN, unlike the real metal; the moments lower that metal by about 10 meV per Pd atom), tetragonal In and H₂ molecules.", "Our list of phases has no other structure of this formula, so none was compared."], "values": {"formation_energy_eV_per_atom": -0.476, "energy_above_hull_meV_per_atom": 10, "cohesive_energy_eV_per_atom": 4.0, "band_gap_eV": 0.0, "states_at_fermi_level_per_eV_per_atom": 0.41, "unenhanced_sommerfeld_coefficient_mJ_per_K2_per_mol_of_atoms": 0.97, "density_g_per_cm3": 11.11, "volume_Å3_per_atom": 14.44, "magnetic_order": "none", "dimensions_of_bonding": 3, "is_polar": false, "nearest_neighbours_Å": {"Pd–H": 2.02, "Pd–In": 2.84}, "neighbours": {"Pd": "1 H at 2.02 Å, 8 Pd (4 at 2.83 and 4 at 2.86 Å) and 4 In at 2.84 Å", "In": "12 Pd at 2.84 Å [cuboctahedron]", "H": "6 Pd at 2.02 Å [HPd₆ octahedron]"}, "lowest_mixture_of_other_formulas": [{"formula": "Pd3InH", "space_group": "Pm-3m", "share_of_atoms": 0.556, "formation_energy_eV_per_atom": -0.473, "structure_is_by_analogy": true}, {"formula": "Pd3In", "space_group": "I4/mmm", "share_of_atoms": 0.444, "formation_energy_eV_per_atom": -0.503, "structure_is_from": "the Materials Project"}], "energy_above_that_mixture_meV_per_atom": 10}, "structure": {"cell": {"a": 8.04}, "sites": [["Pd", "24e", 0.2514, 0, 0], ["In", "8c", 0.25, 0.25, 0.25], ["H", "4a", 0, 0, 0]], "relaxed_in": "r²SCAN", "before_relaxation": {"source": "a calculated one from the Alexandria database", "space_group": "Fm-3m", "cell": {"a": 8.114}, "sites": [["Pd", "24e", 0.2515, 0, 0], ["In", "8c", 0.25, 0.25, 0.25], ["H", "4a", 0, 0, 0]]}}, "notes_on_the_results": {"notes": ["The relaxed crystal is itself among the listed phases, one from Alexandria.", "No lower state came from starting with parallel spins."]}, "run_times": {"relaxation_and_ground_state": ["The learned potential PET-MAD, first guess at the structure, which DFT may not use (9 atoms): 16 s on 4 vCPUs (Intel Xeon).", "r²SCAN single point, 5 runs (9 atoms): from 3 s (6×6×6 k-mesh, spin-polarised, light settings) to 13 s (4×4×4 k-mesh, spin-polarised) on 4 vCPUs, summing to 42 s.", "r²SCAN relaxation (9 atoms, 7×7×7 k-mesh, 4 steps): 17 s on 4 vCPUs (Intel Xeon).", "r²SCAN single point with band energies (9 atoms, 7×7×7 k-mesh, bands at 72 k-points): 5 s on 4 vCPUs (AMD EPYC).", "Together these used 5.3 vCPU-minutes."]}}